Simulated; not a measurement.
{"formula": "MgCo2V2O8", "space_group": "Pm", "property": "magnetocrystalline anisotropy and orbital moments", "method": {"name": "r²SCAN with spin–orbit coupling, by second variation with a local stand-in for r²SCAN's exchange–correlation kernel in the spins' response", "program": "dft", "known_error": "On insulators with first-row d³ or high-spin d⁵ ions in our tests, it missed the measured anisotropy by up to 0.35 meV per magnetic atom."}, "notes": ["These values belong to the calculated collinear order, which may well not be the real one, and another order would have others.", "The finest k-mesh has 2,016 points, with 93 empty bands and a smearing of 0.1 eV.", "An element's sites are numbered as they come in the structure.", "The remaining notes are on the crystal's structure and ground state.", "The crystal's structure is within 0.1 Å of space group Amm2.", "In our tests on oxides, the gap in r²SCAN with a U missed measured ones by 0.5 eV on average, and was about as often too wide as too narrow.", "r²SCAN+U can choose the wrong magnetic order, or give one to a crystal that really has none.", "With a U, an order of the d orbitals can distort a crystal far more than it really does."], "caution": "Some of these results are doubtful; see the notes after them.", "structure": {"cell": {"a": 5.134, "b": 6.327, "c": 5.16, "beta": 113.72}, "sites": [["Mg", "1a", 0, 0, 0], ["Co", "2c", 0.3364, 0.2573, 0.6582], ["V", "1a", 0.6822, 0, 0.3121], ["V", "1b", 0.982, 0.5, 0.0154], ["O", "1a", 0.0602, 0, 0.4213], ["O", "1a", 0.5731, 0, 0.9353], ["O", "1b", 0.1164, 0.5, 0.3783], ["O", "1b", 0.6186, 0.5, 0.8842], ["O", "2c", 0.0953, 0.2756, 0.9002], ["O", "2c", 0.566, 0.2089, 0.4245]], "relaxed_in": "r²SCAN+U (U = 2.3 eV on Co and 1 eV on V)", "starting_structure": "a calculated one from the Materials Project"}, "values": {"anisotropy_constant_MJ_per_m3": null}, "ground_state": {"method": "r²SCAN+U", "program": "dft", "energy_above_hull_meV_per_atom": 84, "magnetic_order": "ferromagnetic", "kind_of_order_is_decided_in_this_method": false}, "notes_on_the_results": {"notes": ["None of the figures below is given as a value, since r²SCAN loses the gap that the crystal has in its ground state.", "Spin–orbit coupling is added to the collinear state by second variation. In r²SCAN the spin moments within atomic spheres are Co 2.57, V2 0.04, O6 0.06, O5 0.04, O1 0.06, O2 0.06, O3 0.07, O4 0.07 μB. This calculation leaves out the U, so its moments and gap differ from the ground state's. The net spin moment gives μ₀M = 0.46 T.", "The easiest direction comes out as b. Spins along [−0.94 0 1] cost 1.30 meV per magnetic atom more, and along [1 0 0.97], the hardest, 2.07. The barrier between the first two is K = 2.72 MJ/m³, to within about 0.67 from the k-points and their smearing.", "Orbital moments within atomic spheres, in second variation, with the spins along b and then along [−0.94 0 1], and positive where parallel to the atom's spin: Co 0.210 and 0.148; V2 −0.002 and 0.004 μB.", "The remaining notes are on the crystal's structure and ground state.", "The crystal's relaxation began in space group Amm2 with 13 atoms in the primitive cell, and didn't keep that symmetry.", "Another structure of this formula, one from the Materials Project in space group C2/m, lies 65 meV per atom below the crystal.", "The magnetic order is undecided, since the lowest states are too close to rank with confidence.", "The gap depends on the order: in r²SCAN+U and on the same k-points, another state, with opposed spins and no net moment, has a gap that is 0.06 eV wider."]}, "run_times": {"this_property": ["r²SCAN single point with force-theorem magnetic anisotropy (13 atoms, 60 k-points, spin-polarised): 2.6 min on 4 vCPUs (Intel Xeon).", "r²SCAN single point with force-theorem magnetic anisotropy, 2 runs (13 atoms, 252 k-points, spin-polarised): 1.9 min and 8.5 min (2,016-point k-mesh for the non-self-consistent bands) on 16 vCPUs (Intel Xeon).", "pymatgen, Ewald sums of magnetic dipoles: 1 s on 4 vCPUs (AMD EPYC).", "Together these used 2.9 vCPU-hours."]}}